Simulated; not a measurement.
{"formula": "SrAgZnF6", "space_group": "C2/c", "property": "electronic permittivity and Born charges", "method": {"name": "HSE06 perturbation theory, with the ions held, on the structure from r²SCAN, in its magnetic order and averaged over that order's domains", "program": "dft", "known_error": "In our tests of HSE06 on 15 magnetic insulators, beside four in which it gave no value or didn't finish, the electronic permittivity was typically 6% from the measured one, and no crystal's mean error was much over 10%, except in two compounds of Eu, whose values were 20 and 51% too high, but no tested crystal had a moment on a 4d or 5d metal."}, "notes": ["The indices and the reflectance, at normal incidence, hold well below the gap and above the vibrations, and the polarisability is by Clausius and Mossotti's relation. A single permittivity is a mean over directions, and the single index and the reflectance follow from the mean electronic permittivity. The principal indices are listed lowest first, and the birefringence is their spread.", "Tensors have x along a and y in the plane of a and b, and a Born tensor is that of the atom at its site's listed position, with a row for each direction of the field. An element's sites are numbered in the structure's order.", "The structure's stability wasn't tested in HSE06.", "The remaining notes are on the crystal's structure and ground state.", "r²SCAN can choose the wrong magnetic order, or give one to a crystal that really has none."], "caution": "Some of these results are doubtful; see the notes after them.", "values": {"electronic_permittivity": 2.32, "refractive_index": 1.52, "principal_refractive_indices": [1.445, 1.53, 1.59], "birefringence": 0.145, "reflectance_below_the_gap": 0.043, "electronic_polarisability_Å3_per_formula_unit": 10.1, "electronic_permittivity_tensor": [[2.26, 0, 0.12], [0, 2.53, 0], [0.12, 0, 2.17]], "born_charges_e": [{"site": "Ag", "mean": 2.15, "tensor": [[2.11, 0, 0.26], [0, 2.63, 0], [0.25, 0, 1.71]]}, {"site": "Sr", "mean": 2.54, "tensor": [[2.34, 0.09, 0.11], [-0.19, 2.54, -0.03], [-0.01, -0.05, 2.75]]}, {"site": "Zn", "mean": 2.21, "tensor": [[2.39, 0, -0.14], [0, 2.49, 0], [0.08, 0, 1.75]]}, {"site": "F1", "mean": -1.17, "tensor": [[-1.16, 0.04, 0.12], [0.02, -1.22, 0.34], [0.13, 0.39, -1.12]]}, {"site": "F2", "mean": -1.13, "tensor": [[-1.02, 0.11, -0.34], [0.14, -1.38, 0.15], [-0.4, 0.17, -0.99]]}, {"site": "F3", "mean": -1.16, "tensor": [[-1.24, 0.23, 0.1], [0.23, -1.23, 0.43], [0.11, 0.42, -1.0]]}]}, "structure": {"cell": {"a": 5.735, "b": 9.347, "c": 10.311, "beta": 92.04}, "sites": [["Ag", "4e", 0, 0.3284, 0.25], ["Sr", "4a", 0, 0, 0], ["Zn", "4e", 0, 0.6687, 0.25], ["F", "8f", 0.14, 0.1915, 0.8702], ["F", "8f", 0.1446, 0.4977, 0.8572], ["F", "8f", 0.1912, 0.1675, 0.353]], "relaxed_in": "r²SCAN", "starting_structure": "a calculated one from the Alexandria database"}, "ground_state": {"method": "r²SCAN", "program": "dft", "energy_above_hull_meV_per_atom": 69, "magnetic_order": "antiferromagnetic", "kind_of_order_is_decided_in_this_method": false}, "notes_on_the_results": {"notes": ["Where the gap without exact exchange is narrow or closed, as it is here, HSE06's electronic permittivity can be far off.", "The remaining notes are on the crystal's structure and ground state.", "The crystal's relaxation began in space group P-31c with 18 atoms in the primitive cell, and didn't keep that symmetry.", "The magnetic order is undecided, since the lowest states are too close to rank with confidence.", "The gap depends on the order: in r²SCAN and on the same k-points, another state, with a net moment of 1.0 μB per formula unit, has a gap that is 0.06 eV narrower.", "Without a U, the gap in r²SCAN of a compound with moments on an open d shell can be several times too narrow."]}, "run_times": {"this_property": ["HSE06 single point (18 atoms, 32 k-points, spin-polarised): 2.3 min on 16 vCPUs (Intel Xeon).", "HSE06 DFPT permittivity and Born charges with their ground state (18 atoms, 32 k-points, further k-points of its own for the field's response, spin-polarised): 24 min on 32 vCPUs (Intel Xeon).", "Together these used 13 vCPU-hours."]}}